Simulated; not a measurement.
{"formula": "Ca4Al5Si6", "space_group": "Cmc2_1", "property": "Bader charges", "method": {"name": "r²SCAN, with Bader's analysis of the density", "program": "our DFT code", "known_error": "In our tests on over 100 crystals, our DFT code's and VASP's mean charges of an element differed by 0.01 e in the median, and by about 0.3 e at most, in perchlorates, where our DFT code's match a calculation with all the electrons."}, "notes": ["Sites are numbered by element in the order of the structure's list, and are given only where an element's atoms differ by 0.05 e or more.", "A Bader charge is not an oxidation state: in a salt it's usually smaller, and in an alloy it also counts how the atoms share the space.", "Our own script averages the atoms' charges, and gives any maximum of the density on a bond between two like atoms of a non-metal or metalloid to those atoms.", "Electrons between the atoms, as in an electride, count as an atom's unless the density has a maximum there."], "values": {"mean_charges_e": {"Ca": 1.36, "Al": 1.58, "Si": -2.22}, "charges_of_unlike_sites_e": {"Ca1": 1.38, "Ca2": 1.31, "Ca3": 1.38, "Ca4": 1.37, "Al1": 1.68, "Al2": 1.6, "Al3": 1.63, "Al4": 1.59, "Al5": 1.38, "Si1": -2.3, "Si2": -2.51, "Si3": -2.57, "Si4": -2.47, "Si5": -1.63, "Si6": -1.84}, "mean_basin_volumes_Å3": {"Ca": 13.9, "Al": 10.1, "Si": 34.5}}, "structure": {"cell": {"a": 4.325, "b": 18.753, "c": 15.428}, "sites": [["Ca", "4a", 0, 0.0066, 0], ["Ca", "4a", 0, 0.028, 0.2687], ["Ca", "4a", 0, 0.1693, 0.8096], ["Ca", "4a", 0, 0.1758, 0.4451], ["Al", "4a", 0, 0.144, 0.1295], ["Al", "4a", 0, 0.2973, 0.1273], ["Al", "4a", 0, 0.3484, 0.7673], ["Al", "4a", 0, 0.3564, 0.4857], ["Al", "4a", 0, 0.4337, 0.1847], ["Si", "4a", 0, 0.1199, 0.6243], ["Si", "4a", 0, 0.2157, 0.9957], ["Si", "4a", 0, 0.2215, 0.2605], ["Si", "4a", 0, 0.4314, 0.6305], ["Si", "4a", 0, 0.432, 0.8959], ["Si", "4a", 0, 0.4439, 0.3559]], "relaxed_in": "r²SCAN", "starting_structure": "a calculated one from the Alexandria database"}, "ground_state": {"method": "r²SCAN", "program": "our DFT code", "energy_above_hull_meV_per_atom": 56, "magnetic_order": "none"}, "run_times": {"this_property": ["Our DFT code, r²SCAN single point with Bader charges (30 atoms, 160 k-points): 40 s on 16 vCPUs (AMD EPYC)."]}}